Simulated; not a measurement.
{"formula": "FeTi4Te8", "space_group": "C2/m", "property": "magnetic moments under pressure", "method": {"name": "r²SCAN+rVV10, from cells of slightly less and more volume with the shape and atoms relaxed, at 0 K", "program": "dft", "known_error": "In our tests of r²SCAN on three strongly magnetic metals, the net moment's fall with pressure was within 12% of the measured one in two of them, but three times too small in YFe₂, and in 29 crystals whose d ln m/d ln V was 1 or more, another meta-GGA found no magnetic order in half, and typically differed by a factor of two in the rest."}, "notes": ["The values leave out spin–orbit coupling.", "The remaining notes are on the crystal's structure and ground state.", "r²SCAN+rVV10 can give a metal moments that are too large, or that the real one lacks, and can choose the wrong order.", "r²SCAN puts the magnetic metals Cr, Fe and Co too low in energy beside many of their compounds, so this crystal's energy above the hull may be too high."], "values": {"log_moment_slope_with_log_volume": 1.96, "hydrostatic_bulk_modulus_GPa": 45.8}, "structure": {"cell": {"a": 12.721, "b": 7.723, "c": 9.206, "beta": 133.55}, "sites": [["Fe", "2a", 0, 0, 0], ["Ti", "4h", 0, 0.2655, 0.5], ["Ti", "4i", 0.2494, 0, 0.0115], ["Te", "4i", 0.0447, 0, 0.3373], ["Te", "4i", 0.4508, 0, 0.6688], ["Te", "8j", 0.2044, 0.2573, 0.1703]], "relaxed_in": "r²SCAN+rVV10", "starting_structure": "a guess, made by putting other elements into another crystal's structure, and relaxing or resizing it with learned potentials"}, "ground_state": {"method": "r²SCAN+rVV10", "program": "dft", "energy_above_hull_meV_per_atom": 41, "magnetic_order": "ferrimagnetic", "kind_of_order_is_decided_in_this_method": false}, "notes_on_the_results": {"notes": ["With 2% less and more volume (steps of 0.02 in ln V), and the shape and atoms relaxed, in the same magnetic order, the pressure changes by +0.96 and −0.87 GPa, which is a bulk modulus of 45.8 GPa. Each 1% of volume changes a by 0.42%, b by 0.29% and c by 0.34%, and the angles too.", "The integral of the spin density's size, which is 0.36 μB per atom, changes by −4.21% when squeezed and by +3.62% when stretched, so d ln m/d ln V is 1.96. The net moment changes by −0.086 and +0.060 μB per formula unit."]}, "run_times": {"this_property": ["r²SCAN+rVV10 relaxation in a fixed cell, 9 runs (26 atoms, 128 k-points, spin-polarised): from 2.5 min (2 steps) to 6.5 min (3 steps) on 16 vCPUs (Intel Xeon), summing to 40 min."]}}